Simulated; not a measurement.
{"formula": "YCo2Ge2", "space_group": "I4/mmm", "property": "phonon spectrum", "method": {"name": "harmonic phonons by finite displacements in r²SCAN", "program": "The DFT code for the forces and phonopy 4.13 for the interpolation, with our own scripts for the force constants and sums", "known_error": "In our tests on crystals that r²SCAN makes magnetic metals, the highest optical frequency at Γ, without any longitudinal shift, was typically 4% from the measured one and at worst 19% (12 crystals), but it gave a stable ferromagnet (hcp Co) a large imaginary mode in two programs."}, "notes": ["The force constants are from frozen waves at 8 distinct wavevectors, on a superlattice that is at least 11 Å across.", "Its magnetic state has less symmetry than its space group, as has any distortion that comes with it, which can split modes, and where it makes two kinds of one named point, the softer is listed.", "The electrons are smeared by 0.15 eV, which weakens any anomaly that comes from the Fermi surface.", "The sums over the modes are given whether or not the crystal survives to each temperature, and leave out anharmonicity, thermal expansion, the electrons' part and the spins' part.", "The k-points can move a metal's low modes far: in our tests a denser mesh raised one by half in one metal, and made a large imaginary one real in another.", "The spectrum is that of this magnetic state, and weak moments that the real metal lacks could hide an instability.", "An instability that the Fermi surface causes between the calculated wavevectors could be missed, as could a weak one to a uniform strain.", "The Debye temperature is that of a Debye spectrum with the same mean frequency, and can lie far from the usual one, which rests on the sound waves.", "The dispersion's lines are in the reciprocal axes of the conventional cell, and run from Γ up to the wave that doubles the primitive cell. A point with * is interpolated, which is least sure for the lowest branches, and can make a real mode imaginary. The moments make some equivalent directions unlike. Each line is only one of those, and its indices don't say which.", "Wavevectors q are in the reciprocal axes of the conventional cell.", "The remaining notes are on the crystal's structure and ground state.", "r²SCAN can give a metal moments that are too large, or that the real one lacks, and can choose the wrong order."], "caution": "The crystal's structure or ground state is in some doubt; see the notes after the results.", "values": {"has_imaginary_modes": false, "highest_frequency_cm-1": 299, "optical_frequencies_at_gamma_cm-1": [136, 137, 142, 144, 158, 205, 242, 257, 281, 282, 295, 296], "frequencies_at_zone_boundary_cm-1": {"q = (0, 0, 1)": [88, 95, 106, 111, 116, 146, 149, 157, 193, 204, 266, 275, 277, 298, 299], "q = (1/2, 1/2, 0)": [92, 102, 124, 136, 140, 142, 171, 222, 228, 231, 238, 262, 269, 288, 297], "q = (1/2, 0, 1/2)": [95, 105, 111, 115, 133, 145, 163, 170, 194, 240, 242, 269, 276, 284, 285]}, "dispersion_cm-1": {"(ζ, 0, 0)": {"ζ = 0": [0, 0, 0, 136, 137, 142, 144, 158, 205, 242, 257, 281, 282, 295, 296], "ζ = 1/4*": [65, 66, 99, 123, 131, 140, 155, 161, 201, 237, 255, 279, 280, 283, 291], "ζ = 1/2*": [100, 106, 110, 123, 124, 141, 155, 180, 193, 239, 244, 267, 277, 284, 286], "ζ = 3/4*": [89, 101, 111, 115, 135, 142, 155, 166, 191, 204, 266, 275, 278, 284, 293], "ζ = 1": [88, 95, 106, 111, 116, 146, 149, 157, 193, 204, 266, 275, 277, 298, 299]}, "(ζ, ζ, 0)": {"ζ = 0": [0, 0, 0, 136, 137, 142, 144, 158, 205, 242, 257, 281, 282, 295, 296], "ζ = 1/8*": [48, 49, 80, 126, 142, 146, 150, 155, 202, 239, 256, 280, 283, 288, 295], "ζ = 1/4*": [84, 88, 114, 140, 140, 147, 151, 172, 202, 230, 257, 269, 282, 285, 295], "ζ = 3/8*": [97, 100, 118, 137, 139, 144, 174, 199, 218, 229, 247, 260, 276, 291, 293], "ζ = 1/2": [92, 102, 124, 136, 140, 142, 171, 222, 228, 231, 238, 262, 269, 288, 297]}, "(0, 0, ζ)": {"ζ = 0": [0, 0, 0, 136, 137, 142, 144, 158, 205, 242, 257, 281, 282, 295, 296], "ζ = 1/4*": [29, 29, 43, 135, 136, 137, 146, 158, 205, 236, 260, 280, 281, 295, 296], "ζ = 1/2*": [55, 56, 83, 128, 128, 135, 147, 158, 204, 222, 264, 278, 279, 297, 297], "ζ = 3/4*": [77, 80, 110, 117, 118, 139, 147, 157, 204, 204, 266, 276, 278, 298, 298], "ζ = 1": [88, 95, 106, 111, 116, 146, 149, 157, 193, 204, 266, 275, 277, 298, 299]}}, "density_of_states": {"bin_width_cm-1": 20, "percent_of_modes": [0, 0, 1, 2, 6, 12, 13, 11, 6, 5, 5, 5, 5, 14, 14]}, "mean_frequency_cm-1": 189, "mean_frequency_by_element_cm-1": {"Y": 132, "Co": 209, "Ge": 197}, "debye_temperature_of_the_mean_frequency_K": 362, "widest_gap_cm-1": 0, "zero_point_energy_meV_per_atom": 35.1, "vibrational_free_energy_meV_per_atom": {"50 K": 35, "100 K": 32, "200 K": 16, "298 K": -10, "600 K": -134, "1000 K": -357}, "vibrational_entropy_J_per_K_mol_atoms": {"50 K": 2.1, "100 K": 8.9, "200 K": 21.4, "298 K": 30.2, "600 K": 47.0, "1000 K": 59.6}, "isochoric_heat_capacity_J_per_K_mol_atoms": {"50 K": 5.5, "100 K": 14.2, "200 K": 21.1, "298 K": 23.1, "600 K": 24.5, "1000 K": 24.8}, "isochoric_specific_heat_at_298_K_J_per_g_K": 0.328, "mean_on_site_force_constant_N_per_m": {"Y": 95, "Co": 170, "Ge": 189}, "rms_displacement_along_one_axis_at_298_K_Å": {"Y": 0.077, "Co": 0.072, "Ge": 0.07}, "rms_displacement_along_one_axis_at_0_K_Å": {"Y": 0.039, "Co": 0.04, "Ge": 0.038}, "rms_displacement_by_axis_at_298_K_Å": {"Y": {"c": 0.087, "perpendicular to c": 0.072}, "Co": {"c": 0.076, "perpendicular to c": 0.07}, "Ge": {"c": 0.072, "perpendicular to c": 0.069}}}, "measured": ["Measured: Debye temperature 400 K (single crystal, calorimetric, relaxation calorimetry)."], "structure": {"cell": {"a": 4.003, "c": 9.853}, "sites": [["Y", "2a", 0, 0, 0], ["Co", "4d", 0, 0.5, 0.25], ["Ge", "4e", 0, 0, 0.3694]], "relaxed_in": "r²SCAN", "starting_structure": "a calculated one from the Materials Project"}, "ground_state": {"method": "r²SCAN", "program": "dft", "energy_above_hull_meV_per_atom": 0, "magnetic_order": "antiferromagnetic"}, "notes_on_the_results": {"notes": ["The zone's boundary is listed only where a wave doubles the cell. The softest mode there has 53% of its kinetic energy on Ge and 47% on Co, and moves the atoms mostly perpendicular to c.", "The spectrum has no gap wider than 6 cm⁻¹.", "The forces are those of its calculated antiferromagnetic order at 0 K.", "The remaining notes are on the crystal's structure and ground state.", "In its magnetic order, a distortion strains the crystal by up to 1.1%, which is averaged out in the structure that is given."]}, "run_times": {"this_property": ["r²SCAN single point, 36 runs (spin-polarised): from 28 s (10 atoms, 576 k-points) to 4.2 min (20 atoms, 288 k-points) on 16 vCPUs, summing to 93 min.", "phonopy, phonon spectrum and thermal properties from given force constants (5 atoms): 1 s on 4 vCPUs (Intel Xeon).", "phonopy, phonon density of states from given force constants (5 atoms): 1 s on 4 vCPUs (Intel Xeon).", "phonopy, phonon dispersion from given force constants (5 atoms): 1 s on 4 vCPUs (Intel Xeon).", "Together these used 25 vCPU-hours."]}}